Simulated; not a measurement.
{"formula": "CsOH·3H2O", "space_group": "P2_1/c", "property": "point defect", "of": {"defect": "interstitial H"}, "method": {"name": "HSE06 supercell at one k-point, with the atoms held where r²SCAN+rVV10 left them after a search in PBEsol, and corrected for its size", "program": "VASP 6.6.1, with our DFT code for the band gap and the permittivities, and pydefect 0.10.1 for the correction", "known_error": "Hydrogen's levels were 0.09 eV from measured ones on average in eight semiconductors, though in wide gaps it came out deep where a shallow state is also seen."}, "notes": ["Charges from +1 to −1 were calculated, in a supercell of 96 atoms whose images lie 10.4 Å apart. There, at one mean-value k-point, away from Γ, VASP relaxed ten defect structures with PBEsol, and then, with r²SCAN+rVV10, the best at each charge that the defect held. A relaxation stops, often at its first step in the second functional, once it is predicted to gain under 4 meV more in the first or 8 meV in the second, and that gain is counted. One that runs out of steps may have up to 50 meV left. The size correction (after Kumagai and Oba) uses a static permittivity of 6.7 to 7.7 by axis.", "Only its likeliest places were calculated, so a lower one may have been missed. Only the nearest neighbours are listed, so longer bonds may be left out.", "The remaining notes are on the crystal's structure and ground state.", "The gap in r²SCAN+rVV10 is typically 20 to 30% too narrow, by our tests."], "caution": "Some of these results are doubtful; see the notes after them.", "structure": {"cell": {"a": 8.597, "b": 5.923, "c": 12.125, "beta": 127.78}, "sites": [["Cs", "4e", 0.1822, 0.1578, 0.2428], ["O", "4e", 0.002, 0.7067, 0.0973], ["O", "4e", 0.2696, 0.6281, 0.4361], ["O", "4e", 0.3042, 0.5345, 0.111], ["O", "4e", 0.4957, 0.1831, 0.1369], ["H", "4e", 0.1129, 0.1207, 0.4807], ["H", "4e", 0.1152, 0.6448, 0.1048], ["H", "4e", 0.3013, 0.6491, 0.0518], ["H", "4e", 0.3419, 0.5129, 0.5102], ["H", "4e", 0.3532, 0.6577, 0.4073], ["H", "4e", 0.4294, 0.6295, 0.263], ["H", "4e", 0.4235, 0.1724, 0.6268]], "relaxed_in": "r²SCAN+rVV10", "starting_structure": "a measured one from the Crystallography Open Database"}, "values": {"host_band_gap_eV": 6.51, "stable_charges": [1, -1], "transition_levels": [{"charges": "+1/-1", "above_valence_band_eV": 4.62, "below_conduction_band_eV": 1.89}]}, "ground_state": {"method": "r²SCAN+rVV10", "program": "our DFT code", "energy_above_hull_meV_per_atom": 0, "magnetic_order": "none"}, "notes_on_the_results": {"notes": ["VASP then ran HSE06 on three of the defect's structures and on the perfect cell, with the atoms held. Those are the states that were stable in r²SCAN or might become so, and the hybrid hasn't tested any other charge. The valence-band top is the perfect cell's highest level, moved by r²SCAN's step from its k-point to the true top, and the gap of 6.5 eV is HSE06's by our DFT code.", "As the Fermi level rises through the gap, the defect's charge goes from +1 to −1. (+1/−1) lies 4.62 eV above the valence-band top and 1.89 eV below the conduction-band bottom. It takes more than one electron at once (negative U), and there the charge 0 lies 1.77 eV higher by a hydrogen-like estimate.", "Counting from the valence-band top, the study from r²SCAN+rVV10's energies, in the same gap, has (+1/−1) at 4.45 eV.", "At a charge of +1, it has 1 O at 0.99 Å, and one O atom has moved 0.9 Å towards it. At a charge of −1, it has 1 H at 0.75 Å, and one H atom has moved 1.5 Å towards it.", "At a charge of +1, HSE06 leaves a force of 0.8 eV/Å, net of any in the perfect cell, on an atom, so that state might gain up to some tenths of an eV by relaxing.", "HSE06 often makes so wide a gap too narrow, by a few tenths of an eV or, in the widest, by over 2 eV, so levels may lie further from one edge or both than is given, and one just inside the true gap may be missed.", "The remaining notes are on the crystal's structure and ground state.", "Its volume ends 6% smaller than in the measured structure from which it began. The calculation leaves out thermal and zero-point expansion."]}, "run_times": {"this_property": ["Our DFT code, r²SCAN single point, 2 runs (48 atoms): 7 s (24 k-points) and 13 s (80 k-points) on 16 vCPUs (AMD EPYC).", "Our DFT code, r²SCAN single point with band energies, 2 runs (48 atoms, 24 k-points): 8 s (bands at 21 k-points) and 16 s (bands at 72 k-points) on 16 vCPUs (AMD EPYC).", "Our DFT code, HSE06 single point with band energies (48 atoms, 12 k-points, bands at 2 k-points): 1.9 min on 16 vCPUs (AMD EPYC).", "Our DFT code, r²SCAN single point with band energies (48 atoms, 48 k-points, bands at 4 k-points): 9 s on 16 vCPUs (AMD EPYC).", "Our DFT code, r²SCAN DFPT Γ-point phonons, permittivity and Born charges with their ground state (48 atoms, 24 k-points, further k-points of its own for the field's response): 74 s on 16 vCPUs (AMD EPYC).", "pydefect, finite-size charge corrections, 12 runs: 2 to 3 s each on 4 vCPUs, summing to 29 s.", "Its runs, timed or not, include those on the perfect crystal, and the semilocal search for the defect's structures."]}}